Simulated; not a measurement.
{"formula": "Y5Ta2C7", "space_group": "Cmmm", "property": "relaxed structure and formation energy", "method": {"name": "r²SCAN", "program": "dft", "known_error": "On alloys and other crystals with few anions or none in our tests, it missed measured formation enthalpies by 0.05 eV per atom and volumes by 1.5% on average. Its competing phases and elements may have used any of our builds. Put on one zero, their energies agreed within 0.13 meV per atom in nine of ten, but about one magnetic run in fifty ended in another state."}, "notes": ["A learned potential took the relaxation's first steps, and DFT finished it. No distortion of lower symmetry was looked for, except any that an order of spins or orbitals brings, so the crystal may be unstable against one.", "In our tests the cohesive energies of 22 transition metals missed by 0.4 eV per atom on average, and a compound carries its elements' errors in proportion.", "The states at the Fermi level are averaged over about 0.1 eV.", "A label such as Y1 counts that element's sites, in the structure's order.", "The formation energy is relative to hcp Y (ferromagnetic in r²SCAN, unlike the real metal; the moments lower that metal by about 40 meV per Y atom), bcc Ta and graphite.", "Our list of phases has no other structure of this formula, so none was compared."], "values": {"formation_energy_eV_per_atom": -0.535, "energy_above_hull_meV_per_atom": 23, "cohesive_energy_eV_per_atom": 6.95, "band_gap_eV": 0.0, "states_at_fermi_level_per_eV_per_atom": 0.26, "unenhanced_sommerfeld_coefficient_mJ_per_K2_per_mol_of_atoms": 0.61, "density_g_per_cm3": 6.93, "volume_Å3_per_atom": 15.24, "magnetic_order": "antiferromagnetic", "kind_of_order_is_decided_in_this_method": true, "net_moment_μB_per_formula_unit": 0.0, "formation_energy_with_spin_orbit_eV_per_atom": -0.534, "band_gap_with_spin_orbit_eV": 0.0, "states_at_fermi_level_with_spin_orbit_per_eV_per_atom": 0.26, "dimensions_of_bonding": 3, "is_polar": false, "nearest_neighbours_Å": {"C–C": 1.35, "Ta–C": 2.14, "Y–C": 2.45}, "neighbours": {"Y1": "6 C (4 at 2.54 and 2 at 2.77 Å), 2 Ta at 3.14 Å and 10 Y (2 at 3.47 and 8 at 3.56 Å) [YC₆ octahedron, angles 86 to 94°]", "Y2": "5 C (1 at 2.45, 2 at 2.54 and 2 at 2.61 Å), 4 Ta (2 at 3.23 and 2 at 3.40 Å) and 6 Y at 3.34 to 3.70 Å [2 more C at 3.08 Å]", "Ta": "4 C (2 at 2.14 and 2 at 2.16 Å), 9 Y (1 at 3.14, 4 at 3.23 and 4 at 3.40 Å) and 2 Ta at 3.47 Å", "C1": "2 C at 1.35 Å (180° apart)", "C2": "2 Ta at 2.14 Å (180° apart) and 4 Y at 2.54 Å", "C3": "1 C at 1.35 Å and 5 Y (4 at 2.61 and 1 at 2.77 Å)", "C4": "2 Ta at 2.16 Å (107° apart) and 4 Y (2 at 2.45 and 2 at 2.54 Å)"}, "lowest_mixture_of_other_formulas": [{"formula": "YTaC2", "space_group": "R-3m", "share_of_atoms": 0.571, "formation_energy_eV_per_atom": -0.632, "structure_is_from": "Alexandria"}, {"formula": "Y3C4", "space_group": "P4/mnc", "share_of_atoms": 0.3, "formation_energy_eV_per_atom": -0.475, "structure_is_from": "the Materials Project"}, {"formula": "Y2C", "space_group": "R-3m", "share_of_atoms": 0.129, "formation_energy_eV_per_atom": -0.418, "structure_is_from": "the Materials Project"}], "energy_above_that_mixture_meV_per_atom": 23}, "structure": {"cell": {"a": 8.234, "b": 14.936, "c": 3.469}, "sites": [["Y", "2a", 0, 0, 0], ["Y", "8q", 0.203, 0.3711, 0.5], ["Ta", "4i", 0, 0.21, 0], ["C", "2b", 0.5, 0, 0], ["C", "4e", 0.25, 0.25, 0], ["C", "4g", 0.3359, 0, 0], ["C", "4j", 0, 0.124, 0.5]], "relaxed_in": "r²SCAN", "before_relaxation": {"source": "a guess, made by putting other elements into another crystal's structure, and relaxing or resizing it with learned potentials", "space_group": "Cmmm", "cell": {"a": 8.286, "b": 14.922, "c": 3.468}, "sites": [["Y", "2a", 0, 0, 0], ["Y", "8q", 0.2056, 0.3707, 0.5], ["Ta", "4i", 0, 0.2118, 0], ["C", "2b", 0.5, 0, 0], ["C", "4e", 0.25, 0.25, 0], ["C", "4g", 0.3368, 0, 0], ["C", "4j", 0, 0.1244, 0.5]]}}, "notes_on_the_results": {"notes": ["The values with spin–orbit coupling rest on a further run, with no atom moved and the spins started along c. All the others leave it out. The coupling's change in the states at the Fermi level is only rough, above all near a band's edge, since its tetrahedra aren't corrected for the bands' curvature.", "The hull is built from a list of measured and predicted phases of these elements, in the same method. Most of those were relaxed by a learned potential and then loosely by DFT, which in a few left the potential's cell as it was. Unlike the crystal, the competing phases and elements weren't searched for opposed orders of spins that no one atom holds, which could lower some of them.", "Through its 6 C, Y1 shares edges with 10 Y and 2 Ta, and corners with 4 Ta. Through its 5 C, Y2 shares edges with 6 Y and 2 Ta, and corners with 5 Y (Y–C–Y 166 to 180°) and 2 Ta. Through its 4 C, Ta shares edges with 5 Y, and corners with 6 Y and 4 Ta (Ta–C–Ta 107 to 180°).", "The relaxed crystal is itself among the listed phases, one built by analogy with a form of Er₅Re₂C₇.", "Each spin is spread over several atoms or lies between them. The spin density's absolute value adds up to 1.65 μB per formula unit, and the moments within atomic spheres, without their signs, to 0.36. The state that counts as parallel spins has a net moment of 1.41 μB per formula unit. DFT often gives a metal weak moments that the real one lacks, so this one's may not be real.", "Its electrons could fill whole bands, but these overlap the next by at least 1.27 eV."]}, "run_times": {"relaxation_and_ground_state": ["The learned potential PET-MAD, first guess at the structure, which DFT may not use (14 atoms): 11 s on 4 vCPUs (Intel Xeon).", "r²SCAN single point, 3 runs (14 atoms): from 11 s (40 k-points, spin-polarised) to 22 s (150 k-points, spin-polarised, light settings) on 4 vCPUs (AMD EPYC), summing to 46 s.", "r²SCAN single point, 10 runs: from 8 s (14 atoms, 168 k-points, spin-polarised, light settings) to 56 s (28 atoms, 96 k-points, spin-polarised, light settings) on 16 vCPUs (AMD EPYC), summing to 3.3 min.", "r²SCAN relaxation, 2 runs (14 atoms, 192 k-points): 10 s (5 steps) and 18 s (spin-polarised, 6 steps) on 16 vCPUs (AMD EPYC).", "r²SCAN single point, 20 runs (spin-polarised): from 20 s (14 atoms, 96 k-points, light settings) to 5.3 min (28 atoms, 220 k-points) on 4 vCPUs (Intel Xeon), summing to 33 min.", "r²SCAN relaxation (28 atoms, 220 k-points, spin-polarised, 4 steps): 90 s on 16 vCPUs (Intel Xeon).", "r²SCAN single point with band energies (28 atoms, 220 k-points, bands at 126 k-points, spin-polarised): 1.8 min on 16 vCPUs (Intel Xeon).", "r²SCAN single point with density of states (28 atoms, 42 k-points, 336-point k-mesh for the density of states, spin-polarised): 6.3 min on 4 vCPUs (Intel Xeon).", "r²SCAN+SOC single point with density of states (28 atoms, 42 k-points, 336-point k-mesh for the density of states): 20 min on 16 vCPUs (Intel Xeon).", "Together these used 9.9 vCPU-hours."]}}